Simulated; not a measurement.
{"formula": "Rb3Ag2Br7", "space_group": "I4/mmm", "property": "relaxed structure and formation energy", "method": {"name": "r²SCAN+rVV10", "program": "dft"}, "notes": ["A learned potential took the relaxation's first steps, and DFT finished it. No distortion of lower symmetry was looked for, except any that an order of spins or orbitals brings, so the crystal may be unstable against one.", "The hull is built from a list of measured and predicted phases of these elements, in the same method. Most of those were relaxed by a learned potential and then loosely by DFT, which in a few left the potential's cell as it was.", "In our tests the cohesive energies of 22 transition metals missed by 0.4 eV per atom on average, and a compound carries its elements' errors in proportion.", "The states at the Fermi level are averaged over about 0.1 eV.", "A label such as Rb1 counts that element's sites, in the structure's order.", "The formation energy is relative to bcc Rb, fcc Ag and solid Br₂.", "Our list of phases has no other structure of this formula, so none was compared."], "caution": "Some of these results are doubtful; see the notes after them.", "structure": {"cell": {"a": 5.337, "c": 27.148}, "sites": [["Rb", "2a", 0, 0, 0], ["Rb", "4e", 0, 0, 0.1789], ["Ag", "4e", 0, 0, 0.402], ["Br", "2b", 0, 0, 0.5], ["Br", "4e", 0, 0, 0.3035], ["Br", "8g", 0, 0.5, 0.0928]], "relaxed_in": "r²SCAN+rVV10", "before_relaxation": {"source": "a calculated one from the Alexandria database", "space_group": "I4/mmm", "cell": {"a": 5.465, "c": 27.77}, "sites": [["Rb", "2a", 0, 0, 0], ["Rb", "4e", 0, 0, 0.1792], ["Ag", "4e", 0, 0, 0.4022], ["Br", "2b", 0, 0, 0.5], ["Br", "4e", 0, 0, 0.3046], ["Br", "8g", 0, 0.5, 0.0932]]}}, "values": {"formation_energy_eV_per_atom": -1.201, "energy_above_hull_meV_per_atom": 1, "cohesive_energy_eV_per_atom": 2.8, "band_gap_eV": 0.0, "states_at_fermi_level_per_eV_per_atom": 0.18, "unenhanced_sommerfeld_coefficient_mJ_per_K2_per_mol_of_atoms": 0.41, "density_g_per_cm3": 4.43, "volume_Å3_per_atom": 32.21, "magnetic_order": "none", "dimensions_of_bonding": 3, "is_polar": false, "nearest_neighbours_Å": {"Ag–Br": 2.66, "Rb–Br": 3.38}, "neighbours": {"Rb1": "12 Br (8 at 3.67 and 4 at 3.77 Å) [RbBr₁₂ cuboctahedron]", "Rb2": "9 Br (1 at 3.38, 4 at 3.55 and 4 at 3.80 Å)", "Ag": "6 Br (1 at 2.66, 4 at 2.67 and 1 at 2.68 Å) [AgBr₆ octahedron, angles 87 to 93°]", "Br1": "2 Ag at 2.66 Å (180° apart) and 4 Rb at 3.77 Å", "Br2": "1 Ag at 2.68 Å and 5 Rb (1 at 3.38 and 4 at 3.80 Å)", "Br3": "2 Ag at 2.67 Å (174° apart) and 4 Rb (2 at 3.55 and 2 at 3.67 Å)"}, "lowest_mixture_of_other_formulas": [{"formula": "RbAgBr3", "space_group": "Pm-3m", "share_of_atoms": 0.833, "formation_energy_eV_per_atom": -1.045, "structure_is_by_analogy": true}, {"formula": "RbBr", "space_group": "Pm-3m", "share_of_atoms": 0.167, "formation_energy_eV_per_atom": -1.985, "structure_is_from": "the Materials Project"}], "energy_above_that_mixture_meV_per_atom": 1}, "notes_on_the_results": {"notes": ["Through its 6 Br, Ag shares corners with 5 Ag (Ag–Br–Ag 174 to 180°). That count leaves out Rb.", "The RbBr in the mixture lies 3 meV per atom below its usual form, which is in space group Fm-3m (COD 9009737).", "The relaxed crystal is itself among the listed phases, one from Alexandria.", "No lower state came from starting with parallel or opposed spins.", "Its electrons could fill whole bands, but these overlap the next by at least 1.80 eV.", "By the formula's charges, there are holes on its Ag or its anions, which r²SCAN+rVV10 may spread too far. So the real crystal may have moments or a gap, as most other salts with such holes do in our calculations."], "on_the_method": {"known_error": "On compounds with a large volume per atom in our tests, it missed measured formation enthalpies by 0.06 eV per atom and volumes by 1.7% on average. Its competing phases and elements may have used any of our builds. Put on one zero, their energies agreed within 0.13 meV per atom in nine of ten, but about one magnetic run in fifty ended in another state."}}, "run_times": {"relaxation_and_ground_state": ["The learned potential PET-MAD, first guess at the structure, which DFT may not use (12 atoms): 17 s on 4 vCPUs (AMD EPYC).", "r²SCAN+rVV10 single point, 7 runs (12 atoms): from 10 s (64 k-points, light settings) to 33 s (64 k-points, spin-polarised, light settings) on 4 vCPUs, summing to 1.9 min.", "r²SCAN+rVV10 single point, 9 runs: from 7 s to 18 s (both of those: 24 atoms, 32 k-points, spin-polarised, light settings) on 16 vCPUs, summing to 1.7 min.", "r²SCAN+rVV10 relaxation (12 atoms, 100 k-points, 5 steps): 6 s on 16 vCPUs (AMD EPYC).", "r²SCAN+rVV10 single point with band energies (12 atoms, 128 k-points, bands at 65 k-points): 10 s on 16 vCPUs (AMD EPYC).", "Together these used 40 vCPU-minutes."]}}